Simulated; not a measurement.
{"formula": "C18H30O2", "space_group": "P-1", "property": "spin–orbit splittings at the band edges", "method": {"name": "r²SCAN with spin–orbit coupling", "program": "dft", "known_error": "In our tests on 11 semiconductors with no atom heavier than tellurium, r²SCAN's split-off energies were typically 5% under the measured ones (in Carrier and Wei, arXiv:cond-mat/0403409), while its gaps are usually too narrow, and its spin splittings have had only one test against measurement (Sakano et al., arXiv:1205.3005)."}, "notes": ["The bands, and so the gap, were made self-consistent with spin–orbit coupling, with no atom moved.", "The crystal has an inversion, which with time reversal keeps every level twofold, so no band's spins are split.", "Coordinates of k are in the reciprocal axes of the conventional cell.", "The remaining notes are on the crystal's structure and ground state.", "In a crystal of molecules, the gap in r²SCAN+rVV10 was typically 35 to 45% narrower than by G₀W₀ in our tests."], "structure": {"cell": {"a": 6.353, "b": 6.401, "c": 10.566, "alpha": 91.88, "beta": 105.73, "gamma": 108.59}, "sites": [["C", "2i", 0.0189, 0.2474, 0.3046], ["C", "2i", 0.1095, 0.3218, 0.9554], ["C", "2i", 0.2429, 0.8619, 0.7143], ["C", "2i", 0.2781, 0.0622, 0.6342], ["C", "2i", 0.3205, 0.6889, 0.6541], ["C", "2i", 0.3331, 0.0908, 0.9388], ["C", "2i", 0.375, 0.9346, 0.8616], ["C", "2i", 0.4549, 0.1515, 0.0733], ["C", "2i", 0.4732, 0.7785, 0.3333], ["H", "2i", -0.0337, 0.359, 0.8886], ["H", "2i", 0.053, 0.4005, 0.2589], ["H", "2i", 0.0507, 0.2387, 0.0346], ["H", "2i", 0.088, 0.1362, 0.262], ["H", "2i", 0.1126, 0.2909, 0.4105], ["H", "2i", 0.1669, 0.1545, 0.649], ["H", "2i", 0.2141, 0.9937, 0.5291], ["H", "2i", 0.2152, 0.637, 0.5506], ["H", "2i", 0.255, 0.4769, -0.0026], ["H", "2i", 0.2946, 0.541, 0.7051], ["H", "2i", 0.3514, 0.8636, 0.3404], ["H", "2i", 0.4147, 0.6914, 0.2326], ["H", "2i", 0.4173, 0.2719, 0.1293], ["H", "2i", 0.4601, 0.6531, 0.4011], ["H", "2i", 0.5028, 0.7536, 0.6562], ["O", "2i", 0.1699, 0.1804, 0.8762]], "relaxed_in": "r²SCAN+rVV10", "starting_structure": "a measured one from the Crystallography Open Database"}, "values": {"r²SCAN_gap_without_the_coupling_eV": 3.59, "r²SCAN_gap_with_the_coupling_eV": 3.59, "valence_top_at": "zone-boundary point k = (−0.5, 0.5, 0.5)", "conduction_bottom_at": "zone-boundary point k = (0, 0.5, 0)", "valence_spin_splitting_meV": 0, "valence_spin_splitting_coefficient_α_eV_Å": 0, "conduction_spin_splitting_meV": 0, "conduction_spin_splitting_coefficient_α_eV_Å": 0}, "ground_state": {"method": "r²SCAN+rVV10", "program": "dft", "energy_above_hull_meV_per_atom": 109, "magnetic_order": "none"}, "notes_on_the_results": {"notes": ["Without the coupling, neither edge is a threefold level that lies clear of the other bands, so no split-off energy is given.", "The remaining notes are on the crystal's structure and ground state.", "Its volume ends 6% smaller than in the measured structure from which it began. The calculation leaves out thermal and zero-point expansion."]}, "run_times": {"this_property": ["r²SCAN single point, 2 runs (50 atoms): 5 s (24 k-points) and 10 s (108 k-points) on 16 vCPUs (AMD EPYC).", "r²SCAN single point with band energies, 2 runs (50 atoms, 24 k-points): 5 s (bands at 30 k-points) and 22 s (bands at 108 k-points) on 16 vCPUs.", "r²SCAN+SOC single point with band energies (50 atoms, 24 k-points, with a search for the band edges over many further k-points): 47 s on 16 vCPUs (Intel Xeon).", "Together these used 24 vCPU-minutes."]}}